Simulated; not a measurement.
{"material": "amorphous Al₆₃Hf₂₂Ti₁₀La₅ oxide", "family": "amorphous high-κ oxides", "design": {"base": "Al", "second": "La", "second_percent": 5, "third": "Ti", "third_percent": 10, "fourth": "Hf", "fourth_percent": 22, "nitrogen": 0}, "nominal_atomic_percent": {"Al": 23.68, "Hf": 8.27, "La": 1.88, "O": 62.41, "Ti": 3.76}, "method": "One cell of this glass, which learned potentials quenched from the melt and DFT then relaxed. One cell's values scatter about the glass's. Springs kept the hot anions from pairing. So fast a quench leaves more disorder than a real glass has, and the composition may really crystallise or unmix. VASP then calculated the cells in r²SCAN+rVV10 at one k-point, without spin. A cell counts as relaxed if no force is over 0.15 eV/Å. A learned potential proposes how the ions follow a strain or a field, and directions in which it slides are pinned. That can leave one cell's modulus a fifth too high. The moduli are Voigt's averages, an upper bound. Neighbours are counted within 1.32 times the cation's usual distance to its three nearest anions, and their means are over the cations. The mean bond length averages each kind of bond's median. The formation energy is from the elements' crystals and molecules, whose runs had their own cutoff and k-meshes, with no correction. The electrons' responses are plain r²SCAN's. The spectrum is of independent electrons on a finer mesh, with the empty bands raised by HSE06's shift. Tauc's line is fitted where α is 30,000 to 200,000 per cm, and no gap is given where it ends well below the cells' lowest transitions. The index is at 633 nm, from ε∞ in a finite field, with that spectrum's dispersion.", "check_against_measurements": {"summary": "Against measurements on dense films and bulk glasses of oxides and oxynitrides, this method's mean error, and its root-mean-square error in a change, were: density 1% low and 5% (45 cases); Young's modulus 18% low and 21% (29 cases); index 1% high and 3% (34 cases); dielectric constant κ 3% low and 37% (76 cases); Tauc gap 13% low and 23% (31 cases, and 1 with no value). Over amorphous materials of all sorts, they were 1% high and 2% for 50 bond lengths, and 1% high and 13% for 53 coordination numbers. No formation energy or thermal conductivity was compared.", "properties": {"density": {"bar": "met", "least_change_taken_as_resolved": "12%"}, "Young's modulus": {"bar": "missed, with an error in a change of 21% (23% among films), against a bar of 11% and 64% for predicting no change", "least_change_taken_as_resolved": "26%"}, "refractive index": {"bar": "missed, with an error in a change of 4.1% among films, against a bar of 3.5% and 19% for predicting no change", "least_change_taken_as_resolved": "7%"}, "dielectric constant κ": {"bar": "missed, with an error in a change of 37% (45% among films), against a bar of 15% and 90% for predicting no change", "least_change_taken_as_resolved": "57%"}, "Tauc gap": {"bar": "missed, with an error in a change of 23%, against a bar of 9% and 39% for predicting no change", "least_change_taken_as_resolved": "26%"}, "mean bond length": {"bar": "missed, with an error in a change of 2.7% among films, against a bar of 2% and 22% for predicting no change", "least_change_taken_as_resolved": "4%"}, "mean coordination number": {"bar": "missed, with an error in a change of 13% (15% among films), against a bar of 10% and 69% for predicting no change", "least_change_taken_as_resolved": "17%"}}}, "atoms_in_the_cell": {"Al": 24, "Hf": 8, "La": 2, "O": 63, "Ti": 4}, "density_g_per_cm3": 5.074, "youngs_modulus_gpa": 135.148, "mean_coordination": 5.132, "mean_bond_length_angstrom": 1.951, "formation_energy_ev_per_atom": -3.396, "static_dielectric_constant": 13.04, "refractive_index": 1.877, "tauc_gap_ev": 4.596, "bulk_modulus_gpa": 119.065, "shear_modulus_gpa": 51.551, "electronic_dielectric_constant": 3.436, "hse06_gap_between_levels_at_gamma_ev": 4.82, "failures": [], "structure_from_the_learned_potential": {"cubic_cell_side_angstrom": 10.519, "positions_angstrom": {"Al": [[0.055, 0.456, 8.024], [5.297, 1.783, 3.263], [8.598, 0.099, 5.63], [0.123, 6.208, 6.234], [2.862, 2.243, 7.585], [8.612, 8.242, 0.992], [0.629, 8.635, 7.057], [3.557, 9.731, 6.593], [9.976, 5.559, 0.786], [4.604, 4.291, 3.281], [7.694, 3.456, 0.324], [8.079, 7.484, 7.666], [10.513, 7.309, 3.187], [8.201, 1.904, 8.184], [8.115, 7.499, 4.502], [5.416, 8.805, 9.088], [9.271, 4.827, 8.604], [1.73, 4.309, 9.692], [0.767, 8.383, 10.297], [2.701, 2.584, 1.617], [2.86, 1.947, 4.623], [6.295, 0.328, 0.732], [0.506, 3.242, 6.823], [6.517, 6.097, 9.757]], "Hf": [[3.201, 6.777, 8.422], [3.002, 0.151, 9.784], [8.066, 3.53, 4.259], [5.009, 3.577, 9.095], [5.93, 5.489, 6.284], [2.408, 9.856, 2.546], [5.743, 1.957, 6.38], [5.742, 9.454, 3.944]], "La": [[3.413, 6.803, 1.288], [3.142, 7.09, 4.87]], "O": [[3.481, 0.531, 3.797], [6.963, 3.644, 5.941], [1.888, 6.987, 9.965], [1.807, 3.789, 0.808], [1.646, 3.529, 8.131], [0.334, 5.75, 2.33], [7.779, 9.267, 4.83], [2.94, 5.102, 3.026], [4.945, 7.22, 9.795], [9.959, 4.706, 6.946], [8.515, 3.374, 9.223], [4.334, 6.658, 6.805], [7.359, 1.72, 0.512], [9.872, 2.046, 7.313], [6.534, 7.591, 3.452], [6.608, 3.085, 3.094], [1.774, 0.908, 8.314], [7.22, 7.051, 0.69], [4.347, 2.88, 2.064], [0.066, 4.94, 9.768], [1.808, 2.383, 5.948], [9.943, 7.132, 4.841], [10.108, 3.546, 3.886], [10.164, 9.588, 0.73], [4.714, 8.973, 5.534], [7.388, 6.866, 6.128], [4.05, 8.563, 2.869], [1.556, 8.004, 2.979], [9.852, 1.746, 1.606], [6.262, 4.417, 10.498], [3.381, 4.995, 9.414], [8.922, 1.413, 4.413], [6.033, 0.871, 4.691], [8.906, 7.774, 2.676], [7.669, 9.738, 0.799], [9.785, 7.46, 7.304], [1.819, 2.616, 3.249], [7.911, 5.503, 3.904], [2.354, 9.111, 0.54], [5.356, 5.521, 2.108], [6.962, 8.562, 8.418], [5.102, 10.229, 10.114], [0.773, 0.122, 3.461], [4.911, 5.421, 4.631], [4.397, 2.844, 4.547], [4.332, 3.373, 7.172], [5.859, 5.26, 8.263], [3.936, 0.923, 6.74], [1.618, 6.876, 7.089], [9.911, 7.257, 0.271], [3.768, 9.05, 8.292], [6.369, 2.234, 8.398], [9.188, 0.689, 9.203], [7.558, 0.931, 6.793], [8.12, 6.125, 8.84], [2.53, 0.928, 1.096], [2.031, 9.142, 6.048], [1.26, 5.295, 5.063], [3.662, 2.077, 9.409], [0.722, 9.271, 8.751], [8.524, 4.696, 1.284], [10.016, 10.033, 6.592], [5.653, 0.308, 2.31]], "Ti": [[1.205, 4.522, 3.451], [6.986, 6.155, 2.343], [9.091, 0.5, 0.491], [10.421, 1.659, 3.317]]}}, "structure_relaxed_by_dft": {"cubic_cell_side_angstrom": 10.515, "positions_angstrom": {"Al": [[0.054, 0.466, 8.016], [5.282, 1.773, 3.263], [8.586, 0.098, 5.622], [0.122, 6.208, 6.231], [2.868, 2.248, 7.591], [8.609, 8.241, 0.992], [0.621, 8.638, 7.051], [3.557, 9.727, 6.591], [9.972, 5.555, 0.783], [4.612, 4.289, 3.274], [7.697, 3.45, 0.324], [8.075, 7.481, 7.662], [10.509, 7.313, 3.187], [8.196, 1.904, 8.184], [8.11, 7.488, 4.495], [5.407, 8.802, 9.09], [9.265, 4.826, 8.596], [1.726, 4.326, 9.69], [0.76, 8.376, 10.29], [2.689, 2.577, 1.609], [2.862, 1.954, 4.617], [6.297, 0.327, 0.726], [0.513, 3.242, 6.822], [6.518, 6.098, 9.755]], "Hf": [[3.199, 6.778, 8.42], [2.993, 0.145, 9.774], [8.06, 3.523, 4.245], [5.008, 3.578, 9.107], [5.929, 5.476, 6.287], [2.418, 9.849, 2.541], [5.747, 1.955, 6.385], [5.739, 9.454, 3.943]], "La": [[3.383, 6.792, 1.291], [3.145, 7.069, 4.873]], "O": [[3.493, 0.547, 3.782], [6.966, 3.641, 5.931], [1.874, 6.967, 9.964], [1.802, 3.799, 0.813], [1.656, 3.542, 8.129], [0.339, 5.758, 2.325], [7.774, 9.26, 4.824], [2.942, 5.101, 3.035], [4.943, 7.217, 9.795], [9.958, 4.704, 6.94], [8.507, 3.376, 9.217], [4.331, 6.644, 6.806], [7.363, 1.718, 0.52], [9.871, 2.052, 7.308], [6.531, 7.586, 3.448], [6.588, 3.097, 3.089], [1.766, 0.92, 8.311], [7.222, 7.041, 0.696], [4.333, 2.876, 2.063], [0.06, 4.938, 9.76], [1.819, 2.385, 5.948], [9.937, 7.126, 4.837], [10.108, 3.547, 3.89], [10.167, 9.588, 0.736], [4.71, 8.966, 5.53], [7.389, 6.853, 6.125], [4.051, 8.554, 2.867], [1.559, 8.002, 2.981], [9.857, 1.749, 1.616], [6.268, 4.416, 10.497], [3.385, 5.0, 9.427], [8.903, 1.42, 4.408], [6.031, 0.871, 4.692], [8.907, 7.784, 2.678], [7.67, 9.733, 0.782], [9.779, 7.461, 7.298], [1.818, 2.616, 3.245], [7.914, 5.505, 3.899], [2.346, 9.096, 0.539], [5.339, 5.524, 2.092], [6.953, 8.552, 8.417], [5.092, 10.227, 10.11], [0.782, 0.125, 3.467], [4.934, 5.42, 4.617], [4.396, 2.849, 4.547], [4.337, 3.38, 7.177], [5.858, 5.256, 8.267], [3.941, 0.92, 6.753], [1.62, 6.872, 7.079], [9.906, 7.255, 0.274], [3.763, 9.035, 8.29], [6.366, 2.229, 8.404], [9.197, 0.696, 9.203], [7.554, 0.929, 6.793], [8.118, 6.125, 8.839], [2.523, 0.922, 1.094], [2.029, 9.136, 6.054], [1.253, 5.305, 5.048], [3.657, 2.069, 9.408], [0.724, 9.273, 8.746], [8.537, 4.672, 1.289], [10.011, 10.038, 6.58], [5.654, 0.303, 2.306]], "Ti": [[1.201, 4.519, 3.443], [6.972, 6.146, 2.348], [9.095, 0.502, 0.496], [10.418, 1.651, 3.328]]}}, "run_times": ["melt and quench on the learned potential PET-MAD-S 1.6 (with VASP's single points, to correct its pressure), 6 runs (99 to 101 atoms): 6,886 to 7,109 s each on 4 vCPUs (AMD EPYC).", "r²SCAN+rVV10 relaxation in VASP, 6 runs (99 to 101 atoms): 360 to 901 s each on 16 vCPUs (AMD EPYC, Intel Xeon).", "r²SCAN response to a field in VASP, 4 runs (101 atoms): 1,446 to 1,867 s each on 16 vCPUs (AMD EPYC).", "r²SCAN+rVV10 force constants in VASP, 4 runs (101 atoms): 519 to 1,126 s each on 16 vCPUs (AMD EPYC, Intel Xeon).", "r²SCAN+rVV10 elastic constants in VASP, 6 runs (99 to 101 atoms): 1,032 to 1,723 s each on 16 vCPUs (AMD EPYC, Intel Xeon).", "HSE06 levels in VASP, 4 runs (101 atoms): 172 to 239 s each on 16 vCPUs (AMD EPYC, Intel Xeon).", "r²SCAN optical spectrum in VASP, 4 runs (101 atoms): 539 to 1,258 s each on 16 vCPUs (AMD EPYC, Intel Xeon)."]}